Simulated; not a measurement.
{"formula": "Mg3FeSi2O8", "space_group": "Pmc2_1", "property": "Raman spectrum", "method": {"name": "harmonic modes at Γ, from force constants by displacements in r²SCAN+U, and Born charges and Raman tensors by perturbation theory in PBEsol, with Placzek's formula for a powder's areas at 532 nm and 300 K, off resonance", "program": "The DFT code, with our own scripts for the modes, their symmetries and their areas", "known_error": "In our tests on 11 magnets with a gap, ten of them with a U, half of 62 measured Raman lines were met within 1.2%, and nine in ten within 3.8%."}, "notes": ["Strongest means of largest area. Widths aren't calculated, and a narrow line may stand taller.", "At third order the DFT code takes a magnet only in a GGA without a U, whose gap is usually far too narrow, and the response may then be several times too large.", "Only a few kinds of bond are examined in naming a mode's motion, so it may also stretch others.", "Scattering by magnons is left out.", "The remaining notes are on the crystal's structure and ground state.", "In our tests on oxides, the gap in r²SCAN with a U missed measured ones by 0.5 eV on average, and was about as often too wide as too narrow.", "r²SCAN+U can choose the wrong magnetic order, or give one to a crystal that really has none."], "caution": "Some of these results are doubtful; see the notes after them.", "values": {"lines_allowed_by_symmetry": 81, "strongest_line_cm-1": null, "strongest_line_percent_of_area": null, "strongest_line_efficiency_1e-9_per_cm_per_sr": null, "total_efficiency_1e-9_per_cm_per_sr": null, "lines": [{"frequency_cm-1": 85, "symmetry": "A2", "area_percent_of_strongest": null, "kinetic_energy_and_motion": "O 42%, Mg 28%, Si 20%; shifts SiO₄ groups"}, {"frequency_cm-1": 135, "symmetry": "A1", "area_percent_of_strongest": null, "kinetic_energy_and_motion": "O 44%, Mg 29%, Si 22%; shifts SiO₄ groups"}, {"frequency_cm-1": 144, "symmetry": "A2", "area_percent_of_strongest": null, "kinetic_energy_and_motion": "Fe 51%, O 27%"}, {"frequency_cm-1": 151, "symmetry": "A1", "area_percent_of_strongest": null, "kinetic_energy_and_motion": "Fe 67%, O 18%"}, {"frequency_cm-1": 165, "symmetry": "B1", "area_percent_of_strongest": null, "kinetic_energy_and_motion": "O 42%, Fe 32%"}, {"frequency_cm-1": 180, "symmetry": "B2", "area_percent_of_strongest": null, "kinetic_energy_and_motion": "Fe 59%, O 18%"}, {"frequency_cm-1": 184, "symmetry": "A2", "area_percent_of_strongest": null, "kinetic_energy_and_motion": "Mg 60%, O 33%"}, {"frequency_cm-1": 196, "symmetry": "B1", "area_percent_of_strongest": null, "kinetic_energy_and_motion": "Mg 63%, O 31%"}, {"frequency_cm-1": 200, "symmetry": "B2", "area_percent_of_strongest": null, "kinetic_energy_and_motion": "O 39%, Mg 24%, Si 20%; shifts SiO₄ groups"}, {"frequency_cm-1": 203, "symmetry": "A1", "area_percent_of_strongest": null, "kinetic_energy_and_motion": "Fe 41%, O 26%, Si 21%"}, {"frequency_cm-1": 204, "symmetry": "B2", "area_percent_of_strongest": null, "kinetic_energy_and_motion": "Fe 60%, O 21%"}, {"frequency_cm-1": 227, "symmetry": "A2", "area_percent_of_strongest": null, "kinetic_energy_and_motion": "O 59%, Mg 26%, Fe 15%; turns SiO₄ groups"}, {"frequency_cm-1": 229, "symmetry": "A1", "area_percent_of_strongest": null, "kinetic_energy_and_motion": "Mg 34%, O 30%, Fe 24%"}, {"frequency_cm-1": 231, "symmetry": "B1", "area_percent_of_strongest": null, "kinetic_energy_and_motion": "Fe 33%, Mg 32%, O 30%"}, {"frequency_cm-1": 240, "symmetry": "B2", "area_percent_of_strongest": null, "kinetic_energy_and_motion": "O 38%, Si 23%, Fe 21%; shifts SiO₄ groups"}, {"frequency_cm-1": 242, "symmetry": "A2", "area_percent_of_strongest": null, "kinetic_energy_and_motion": "O 57%, Mg 38%; stretches Mg–O"}, {"frequency_cm-1": 261, "symmetry": "B2", "area_percent_of_strongest": null, "kinetic_energy_and_motion": "Mg 64%, O 20%"}, {"frequency_cm-1": 264, "symmetry": "A1", "area_percent_of_strongest": null, "kinetic_energy_and_motion": "O 42%, Fe 33%, Si 22%; shifts SiO₄ groups"}, {"frequency_cm-1": 274, "symmetry": "B1", "area_percent_of_strongest": null, "kinetic_energy_and_motion": "Mg 73%, O 24%"}, {"frequency_cm-1": 279, "symmetry": "A2", "area_percent_of_strongest": null, "kinetic_energy_and_motion": "Mg 53%, O 42%; stretches Mg–O"}, {"frequency_cm-1": 283, "symmetry": "A1", "area_percent_of_strongest": null, "kinetic_energy_and_motion": "Mg 71%; stretches Mg–O"}, {"frequency_cm-1": 289, "symmetry": "B1", "area_percent_of_strongest": null, "kinetic_energy_and_motion": "O 54%, Mg 30%, Si 15%"}, {"frequency_cm-1": 294, "symmetry": "B1", "area_percent_of_strongest": null, "kinetic_energy_and_motion": "O 78%, Mg 20%; turns SiO₄ groups"}, {"frequency_cm-1": 299, "symmetry": "A1", "area_percent_of_strongest": null, "kinetic_energy_and_motion": "Mg 41%, O 41%, Si 16%; stretches Mg–O"}, {"frequency_cm-1": 299, "symmetry": "A2", "area_percent_of_strongest": null, "kinetic_energy_and_motion": "O 48%, Si 23%, Fe 17%"}, {"frequency_cm-1": 305, "symmetry": "B2", "area_percent_of_strongest": null, "kinetic_energy_and_motion": "Mg 35%, O 31%, Si 30%"}, {"frequency_cm-1": 306, "symmetry": "B1", "area_percent_of_strongest": null, "kinetic_energy_and_motion": "O 56%, Mg 24%, Si 16%"}, {"frequency_cm-1": 311, "symmetry": "B2", "area_percent_of_strongest": null, "kinetic_energy_and_motion": "Mg 42%, O 40%, Si 17%"}, {"frequency_cm-1": 326, "symmetry": "A1", "area_percent_of_strongest": null, "kinetic_energy_and_motion": "O 91%; turns SiO₄ groups"}, {"frequency_cm-1": 329, "symmetry": "A2", "area_percent_of_strongest": null, "kinetic_energy_and_motion": "Mg 56%, O 38%; stretches Mg–O"}, {"frequency_cm-1": 339, "symmetry": "A1", "area_percent_of_strongest": null, "kinetic_energy_and_motion": "Mg 65%, O 32%; stretches Mg–O"}, {"frequency_cm-1": 341, "symmetry": "B2", "area_percent_of_strongest": null, "kinetic_energy_and_motion": "O 83%; turns SiO₄ groups"}, {"frequency_cm-1": 346, "symmetry": "B1", "area_percent_of_strongest": null, "kinetic_energy_and_motion": "O 70%, Mg 26%; turns SiO₄ groups"}, {"frequency_cm-1": 348, "symmetry": "B2", "area_percent_of_strongest": null, "kinetic_energy_and_motion": "Mg 41%, O 41%"}, {"frequency_cm-1": 352, "symmetry": "A2", "area_percent_of_strongest": null, "kinetic_energy_and_motion": "O 79%, Mg 19%; turns SiO₄ groups"}, {"frequency_cm-1": 362, "symmetry": "A2", "area_percent_of_strongest": null, "kinetic_energy_and_motion": "O 95%; turns SiO₄ groups"}, {"frequency_cm-1": 368, "symmetry": "B2", "area_percent_of_strongest": null, "kinetic_energy_and_motion": "O 66%, Mg 33%; stretches Mg–O"}, {"frequency_cm-1": 386, "symmetry": "A1", "area_percent_of_strongest": null, "kinetic_energy_and_motion": "O 59%, Mg 40%"}, {"frequency_cm-1": 395, "symmetry": "B2", "area_percent_of_strongest": null, "kinetic_energy_and_motion": "Mg 50%, O 47%"}, {"frequency_cm-1": 399, "symmetry": "A1", "area_percent_of_strongest": null, "kinetic_energy_and_motion": "O 58%, Mg 38%; stretches Mg–O"}, {"frequency_cm-1": 400, "symmetry": "B1", "area_percent_of_strongest": null, "kinetic_energy_and_motion": "O 94%; turns SiO₄ groups"}, {"frequency_cm-1": 404, "symmetry": "B1", "area_percent_of_strongest": null, "kinetic_energy_and_motion": "O 99%; bends SiO₄ groups"}, {"frequency_cm-1": 413, "symmetry": "A1", "area_percent_of_strongest": null, "kinetic_energy_and_motion": "O 80%, Mg 16%; bends SiO₄ groups"}, {"frequency_cm-1": 418, "symmetry": "B1", "area_percent_of_strongest": null, "kinetic_energy_and_motion": "Mg 71%, O 24%; stretches Mg–O"}, {"frequency_cm-1": 422, "symmetry": "A2", "area_percent_of_strongest": null, "kinetic_energy_and_motion": "Mg 66%, O 30%; stretches Mg–O"}, {"frequency_cm-1": 422, "symmetry": "B2", "area_percent_of_strongest": null, "kinetic_energy_and_motion": "O 87%; bends SiO₄ groups"}, {"frequency_cm-1": 434, "symmetry": "A2", "area_percent_of_strongest": null, "kinetic_energy_and_motion": "O 97%; bends SiO₄ groups"}, {"frequency_cm-1": 449, "symmetry": "A1", "area_percent_of_strongest": null, "kinetic_energy_and_motion": "Mg 51%, O 48%; stretches Mg–O"}, {"frequency_cm-1": 463, "symmetry": "B2", "area_percent_of_strongest": null, "kinetic_energy_and_motion": "O 61%, Mg 28%; bends SiO₄ groups"}, {"frequency_cm-1": 469, "symmetry": "A2", "area_percent_of_strongest": null, "kinetic_energy_and_motion": "O 77%, Mg 17%; bends SiO₄ groups"}, {"frequency_cm-1": 470, "symmetry": "B1", "area_percent_of_strongest": null, "kinetic_energy_and_motion": "O 80%; bends SiO₄ groups"}, {"frequency_cm-1": 498, "symmetry": "A1", "area_percent_of_strongest": null, "kinetic_energy_and_motion": "O 59%, Mg 26%, Si 15%; bends SiO₄ groups"}, {"frequency_cm-1": 501, "symmetry": "B2", "area_percent_of_strongest": null, "kinetic_energy_and_motion": "Mg 61%, O 38%; stretches Mg–O"}, {"frequency_cm-1": 507, "symmetry": "B1", "area_percent_of_strongest": null, "kinetic_energy_and_motion": "O 80%; bends SiO₄ groups"}, {"frequency_cm-1": 512, "symmetry": "A2", "area_percent_of_strongest": null, "kinetic_energy_and_motion": "O 77%, Si 16%; bends SiO₄ groups"}, {"frequency_cm-1": 515, "symmetry": "A1", "area_percent_of_strongest": null, "kinetic_energy_and_motion": "O 73%, Mg 19%; bends SiO₄ groups"}, {"frequency_cm-1": 521, "symmetry": "B2", "area_percent_of_strongest": null, "kinetic_energy_and_motion": "O 83%; bends SiO₄ groups"}, {"frequency_cm-1": 534, "symmetry": "A1", "area_percent_of_strongest": null, "kinetic_energy_and_motion": "O 78%, Si 19%; bends SiO₄ groups"}, {"frequency_cm-1": 566, "symmetry": "B2", "area_percent_of_strongest": null, "kinetic_energy_and_motion": "O 83%; bends SiO₄ groups"}, {"frequency_cm-1": 579, "symmetry": "A2", "area_percent_of_strongest": null, "kinetic_energy_and_motion": "O 87%; bends SiO₄ groups"}, {"frequency_cm-1": 585, "symmetry": "B1", "area_percent_of_strongest": null, "kinetic_energy_and_motion": "O 87%; bends SiO₄ groups"}, {"frequency_cm-1": 592, "symmetry": "B2", "area_percent_of_strongest": null, "kinetic_energy_and_motion": "O 67%, Si 27%; bends SiO₄ groups"}, {"frequency_cm-1": 597, "symmetry": "A1", "area_percent_of_strongest": null, "kinetic_energy_and_motion": "O 74%, Si 24%; bends SiO₄ groups"}, {"frequency_cm-1": 616, "symmetry": "A1", "area_percent_of_strongest": null, "kinetic_energy_and_motion": "O 67%, Si 24%; bends SiO₄ groups"}, {"frequency_cm-1": 618, "symmetry": "B2", "area_percent_of_strongest": null, "kinetic_energy_and_motion": "O 73%, Si 23%; bends SiO₄ groups"}, {"frequency_cm-1": 822, "symmetry": "A1", "area_percent_of_strongest": null, "kinetic_energy_and_motion": "O 79%, Si 21%; stretches Si–O"}, {"frequency_cm-1": 831, "symmetry": "B2", "area_percent_of_strongest": null, "kinetic_energy_and_motion": "O 94%; stretches Si–O"}, {"frequency_cm-1": 832, "symmetry": "A1", "area_percent_of_strongest": null, "kinetic_energy_and_motion": "O 92%; stretches Si–O"}, {"frequency_cm-1": 836, "symmetry": "B2", "area_percent_of_strongest": null, "kinetic_energy_and_motion": "O 83%, Si 16%; stretches Si–O"}, {"frequency_cm-1": 848, "symmetry": "A1", "area_percent_of_strongest": null, "kinetic_energy_and_motion": "O 78%, Si 21%; stretches Si–O"}, {"frequency_cm-1": 859, "symmetry": "B2", "area_percent_of_strongest": null, "kinetic_energy_and_motion": "O 77%, Si 22%; stretches Si–O"}, {"frequency_cm-1": 860, "symmetry": "B1", "area_percent_of_strongest": null, "kinetic_energy_and_motion": "O 58%, Si 42%; stretches Si–O antisymmetrically"}, {"frequency_cm-1": 866, "symmetry": "A2", "area_percent_of_strongest": null, "kinetic_energy_and_motion": "O 56%, Si 44%; stretches Si–O antisymmetrically"}, {"frequency_cm-1": 873, "symmetry": "A1", "area_percent_of_strongest": null, "kinetic_energy_and_motion": "O 67%, Si 31%; stretches Si–O antisymmetrically"}, {"frequency_cm-1": 901, "symmetry": "A2", "area_percent_of_strongest": null, "kinetic_energy_and_motion": "O 56%, Si 43%; stretches Si–O antisymmetrically"}, {"frequency_cm-1": 910, "symmetry": "B1", "area_percent_of_strongest": null, "kinetic_energy_and_motion": "O 54%, Si 46%; stretches Si–O antisymmetrically"}, {"frequency_cm-1": 956, "symmetry": "B2", "area_percent_of_strongest": null, "kinetic_energy_and_motion": "O 56%, Si 41%; stretches Si–O antisymmetrically"}, {"frequency_cm-1": 965, "symmetry": "A1", "area_percent_of_strongest": null, "kinetic_energy_and_motion": "O 57%, Si 43%; stretches Si–O antisymmetrically"}, {"frequency_cm-1": 972, "symmetry": "B2", "area_percent_of_strongest": null, "kinetic_energy_and_motion": "O 56%, Si 43%; stretches Si–O antisymmetrically"}, {"frequency_cm-1": 980, "symmetry": "B2", "area_percent_of_strongest": null, "kinetic_energy_and_motion": "O 56%, Si 43%; stretches Si–O antisymmetrically"}, {"frequency_cm-1": 985, "symmetry": "A1", "area_percent_of_strongest": null, "kinetic_energy_and_motion": "O 54%, Si 46%; stretches Si–O antisymmetrically"}], "optical_modes_by_where_symmetry_allows_them": {"Raman": "17A2", "Raman and infrared": "24A1 + 16B1 + 24B2"}, "mean_electronic_permittivity_in_PBEsol": null}, "structure": {"cell": {"a": 6.029, "b": 4.757, "c": 10.269}, "sites": [["Mg", "2a", 0, 0.2418, 0], ["Mg", "4c", 0.2502, 0.2518, 0.2773], ["Fe", "2b", 0.5, 0.2691, 0.5557], ["Si", "2a", 0, 0.3212, 0.6846], ["Si", "2b", 0.5, 0.1717, 0.8714], ["O", "2a", 0, 0.018, 0.1858], ["O", "2a", 0, 0.4712, 0.8301], ["O", "2b", 0.5, 0.0195, 0.7263], ["O", "2b", 0.5, 0.4892, 0.3633], ["O", "4c", 0.2129, 0.4726, 0.6142], ["O", "4c", 0.2803, 0.0289, 0.9387]], "relaxed_in": "r²SCAN+U (U = 2.5 eV on Fe)", "starting_structure": "a calculated one from the Materials Project"}, "ground_state": {"method": "r²SCAN+U", "program": "dft", "energy_above_hull_meV_per_atom": 1, "magnetic_order": "antiferromagnetic"}, "notes_on_the_results": {"notes": ["Those differ slightly, which adds to the error of any difference between the runs, and can by itself fail a check.", "The program's own bound on the numerical error of the Raman tensors, in PBEsol, stayed over a quarter of their largest entry on the meshes that were tried. So the lines' areas, the permittivity and any longitudinal frequency are unsettled, and nothing that rests on them counts as a value.", "By the unsettled areas, the line of largest area, at 956 cm⁻¹ and of symmetry B2, has an efficiency of 256 × 10⁻⁹ per cm and steradian, and 15% of the area of all the transverse lines. Together, they have 1730 × 10⁻⁹ per cm and steradian.", "The line at 229 cm⁻¹ is 87% as strong as the strongest, so a small error could make them change places.", "In the vibration at 956 cm⁻¹, with the largest move of an atom taken as 0.1 Å, the first-order changes of length include −0.18 to +0.18 Å for Si–O (1.61 to 1.66 Å long, and changing most at 1.66), −0.07 to +0.07 Å for Mg–O (2.05 to 2.21 Å long, and changing most at 2.06) and −0.07 to +0.07 Å for Fe–O (2.07 to 2.28 Å long, and changing most at 2.12).", "For the three strongest lines by the unsettled areas, the sites with at least 15% of the kinetic energy are: Si1 (22%), O2 (19%), Si2 (19%) and O3 (16%) in the B2 line at 956 cm⁻¹; Mg1 (33%) and Fe (24%) in the A1 line at 229 cm⁻¹; O3 (49%) and O2 (17%) in the A1 line at 822 cm⁻¹. An element's sites are numbered in the structure's order.", "The Raman tensors hadn't settled with the k-points and the real-space grids. The DFT code bounds their error by 48% of the largest entry, and a strength goes as their square.", "With a least direct gap of only 0.36 eV in PBEsol, the Raman strengths are rough, and in our test a gap of 1.2 eV gave ZnO the wrong strongest line. They grow fast as a gap narrows, so any error in the gap shows in them, and a laser of 2.33 eV that is near the real gap, or above it, gives other strengths, by resonance.", "Polar modes are given at their transverse frequencies, with only the Raman area that is scattered within about 15 cm⁻¹ of those. Their longitudinal and oblique waves scatter at other frequencies, up to 1054 cm⁻¹, and are left out of the lines, the total and the shares.", "A separate calculation of its harmonic spectrum, by frozen waves, found no imaginary mode at its own wavevectors."]}, "run_times": {"this_property": ["r²SCAN+U finite-difference Γ-point phonons with their ground state (56 atoms, 16 k-points, spin-polarised): 3.4 h on 16 vCPUs (AMD EPYC).", "PBEsol single point (56 atoms, 16 k-points, spin-polarised): 38 s on 4 vCPUs (Intel Xeon).", "PBEsol DFPT Raman tensors and χ⁽²⁾ with their ground state (56 atoms, 3×3×3 k-mesh, 4×4×4 k-mesh for the field's response in a reduced basis, spin-polarised): 69 min on 32 vCPUs (Intel Xeon).", "PBEsol DFPT Raman tensors and χ⁽²⁾ with their ground state, stopped by an error (56 atoms, 48 k-points, spin-polarised): 69 min on 16 vCPUs (Intel Xeon).", "PBEsol single point (56 atoms, 16 k-points, spin-polarised): 2.4 min on 4 vCPUs (Intel Xeon).", "PBEsol single point (56 atoms, 60 k-points, spin-polarised): 51 s on 16 vCPUs (AMD EPYC).", "PBEsol DFPT permittivity and Born charges with their ground state (56 atoms, 16 k-points, 64-point k-mesh for the field's response in a reduced basis, spin-polarised): 20 min on 16 vCPUs (Intel Xeon).", "PBEsol single point with band energies, 2 runs (56 atoms, 60 k-points, spin-polarised): 65 s (bands at 4 k-points) and 2.2 min (bands at 53 k-points) on 16 vCPUs (AMD EPYC).", "Together these used 117 vCPU-hours."]}}